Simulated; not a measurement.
{"formula": "RaAl2Se4", "space_group": "I422", "property": "electric field gradients and quadrupole couplings", "method": {"name": "r²SCAN+rVV10", "program": "dft", "known_error": "In our tests on 74 crystals, 83 quadrupole couplings of various elements lay typically 10% from the measured ones, and within 25% four times in five, though small ones can be far off."}, "notes": ["The gradients are for atoms at rest. Vzz is the tensor's principal value of largest size. A coupling is the size of eQVzz/h, for the isotope's tabulated quadrupole moment Q (Stone, IAEA, INDC(NDS)-0833, 2021).", "We haven't compared a gradient at Ra with measurement, so the known error doesn't cover it.", "The values leave out spin–orbit coupling.", "The remaining notes are on the crystal's structure and ground state.", "Nearly all the compounds of Ra from which the hull is built are copies of like elements' compounds, so a missing competing phase is likelier than usual.", "The gap in r²SCAN+rVV10 is typically 20 to 30% too narrow, by our tests.", "With spin–orbit coupling a gap in r²SCAN+rVV10 is usually too narrow, so it needn't be nearer the real one than the gap without."], "values": {"sites": {"Ra": {"Vzz_1e21_V_per_m2": 13.4, "asymmetry": 0.0}, "Al": {"Vzz_1e21_V_per_m2": -0.59, "asymmetry": 0.5, "Vzz_axis": "along c", "isotope": "27Al", "quadrupole_coupling_size_MHz": 2.09, "highest_NQR_line_MHz": 0.599}, "Se": {"Vzz_1e21_V_per_m2": -13.4, "asymmetry": 0.35}}}, "structure": {"cell": {"a": 8.228, "c": 6.161}, "sites": [["Ra", "2a", 0, 0, 0], ["Al", "4c", 0, 0.5, 0], ["Se", "8j", 0.1579, 0.6579, 0.25]], "relaxed_in": "r²SCAN+rVV10", "starting_structure": "a guess, made by putting other elements into a known structure and scaling its cell"}, "ground_state": {"method": "r²SCAN+rVV10", "program": "dft", "energy_above_hull_meV_per_atom": 7, "magnetic_order": "none"}, "notes_on_the_results": {"notes": ["By Löwdin's projections, Al's p orbital along the axis of Vzz holds 0.53 electrons, and the two across it 0.57 each on average. These counts move charge from anions to cations, so they compare only between sites with like neighbours, and to about 0.03 electron. In our tests an imbalance of under 0.2 electron followed the gradient poorly.", "The remaining notes are on the crystal's structure and ground state.", "The crystal lies 7 meV per atom above another structure of this formula, one built by analogy with a form of BaAl₂Se₄, in space group Cccm."]}, "run_times": {"this_property": ["r²SCAN+rVV10 single point with electric field gradients (7 atoms, 192 k-points): 14 s on 4 vCPUs (AMD EPYC).", "r²SCAN+rVV10 single point (7 atoms, 192 k-points): 18 s on 4 vCPUs (AMD EPYC).", "Together these used 2.1 vCPU-minutes."]}}